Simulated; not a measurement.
{"formula": "Mg3ZnO4", "space_group": "Pm-3m", "property": "phonon spectrum", "method": {"name": "harmonic phonons by finite displacements in r²SCAN", "program": "The DFT code for the forces and phonopy 4.13 for the interpolation, with our own scripts for the force constants and sums", "known_error": "In our tests of r²SCAN on insulators without moments, the highest optical frequency at Γ, without any longitudinal shift, was typically 1.3% from the measured one (91 crystals) and the entropy at 298 K 1.2% (62), with nine in ten within about 6 and 4%, but one soft polar mode was 30% too low."}, "notes": ["The force constants are from frozen waves at 10 distinct wavevectors, on a superlattice that is at least 16 Å across.", "The LO–TO splitting is from Born charges and ε∞ found by perturbation theory with r²SCAN.", "The optical frequencies at Γ are without the shift of the longitudinal modes.", "The sums over the modes are given whether or not the crystal survives to each temperature, and leave out anharmonicity and thermal expansion.", "An instability between the calculated wavevectors could be missed, as could a weak one to a uniform strain.", "The Debye temperature is that of a Debye spectrum with the same mean frequency, and can lie far from the usual one, which rests on the sound waves.", "The dispersion's lines are in the reciprocal axes of the conventional cell, and run from Γ up to the wave that doubles the primitive cell. A point with * is interpolated, which is least sure for the lowest branches, and can make a real mode imaginary. At ζ = 0 the longitudinal modes have their shift for that direction.", "The remaining notes are on the crystal's structure and ground state.", "The gap in r²SCAN is typically 20 to 30% too narrow, by our tests."], "values": {"has_imaginary_modes": false, "highest_frequency_cm-1": 675, "optical_frequencies_at_gamma_cm-1": [189, 189, 189, 276, 276, 276, 358, 358, 358, 400, 400, 400, 430, 430, 430, 430, 430, 430, 534, 534, 534], "highest_longitudinal_frequency_at_gamma_cm-1": 675, "frequencies_at_zone_boundary_cm-1": {"X": [143, 143, 207, 207, 209, 294, 294, 315, 328, 332, 371, 371, 394, 394, 407, 407, 424, 437, 481, 481, 490, 490, 571, 619], "M": [168, 178, 178, 244, 260, 301, 307, 307, 322, 341, 341, 360, 370, 370, 405, 408, 435, 441, 441, 452, 555, 555, 574, 590], "R": [173, 173, 173, 262, 262, 262, 272, 272, 284, 284, 348, 348, 348, 349, 349, 349, 476, 476, 476, 546, 560, 560, 560, 586]}, "dispersion_cm-1": {"(ζ, 0, 0)": {"ζ = 0": [0, 0, 0, 189, 189, 196, 276, 276, 276, 358, 358, 390, 400, 400, 428, 429, 429, 430, 430, 430, 533, 534, 534, 675], "ζ = 1/8*": [54, 54, 79, 193, 193, 205, 279, 279, 284, 360, 360, 390, 398, 398, 428, 428, 430, 430, 434, 434, 531, 531, 534, 670], "ζ = 1/4": [100, 100, 149, 199, 199, 230, 285, 285, 303, 365, 365, 385, 394, 394, 421, 421, 430, 434, 446, 446, 521, 521, 540, 655], "ζ = 3/8*": [132, 132, 195, 205, 205, 271, 292, 292, 323, 362, 370, 370, 391, 391, 413, 413, 427, 437, 464, 464, 506, 506, 557, 633], "ζ = 1/2": [143, 143, 207, 207, 209, 294, 294, 315, 328, 332, 371, 371, 394, 394, 407, 407, 424, 437, 481, 481, 490, 490, 571, 619]}, "(ζ, ζ, 0)": {"ζ = 0": [0, 0, 0, 189, 189, 196, 276, 276, 276, 358, 358, 390, 400, 400, 428, 429, 429, 430, 430, 430, 533, 534, 534, 675], "ζ = 1/8*": [62, 76, 117, 197, 198, 210, 278, 281, 295, 352, 362, 393, 394, 396, 421, 426, 430, 432, 432, 447, 528, 532, 532, 669], "ζ = 1/4": [120, 134, 179, 217, 222, 257, 279, 293, 335, 344, 366, 378, 393, 397, 402, 407, 417, 436, 437, 482, 508, 536, 544, 649], "ζ = 3/8*": [162, 164, 181, 239, 265, 268, 303, 315, 323, 349, 355, 372, 374, 377, 398, 408, 409, 439, 442, 478, 520, 548, 568, 617], "ζ = 1/2": [168, 178, 178, 244, 260, 301, 307, 307, 322, 341, 341, 360, 370, 370, 405, 408, 435, 441, 441, 452, 555, 555, 574, 590]}, "(ζ, ζ, ζ)": {"ζ = 0": [0, 0, 0, 189, 189, 196, 276, 276, 276, 358, 358, 390, 400, 400, 428, 429, 429, 430, 430, 430, 533, 534, 534, 675], "ζ = 1/8*": [80, 80, 142, 199, 199, 220, 273, 297, 297, 353, 353, 392, 392, 401, 419, 419, 421, 439, 439, 447, 530, 530, 531, 668], "ζ = 1/4": [142, 142, 188, 218, 218, 267, 320, 321, 321, 336, 336, 389, 389, 395, 400, 400, 426, 426, 426, 451, 538, 538, 553, 645], "ζ = 3/8*": [168, 168, 180, 248, 248, 262, 286, 286, 312, 312, 362, 362, 365, 375, 375, 379, 426, 449, 449, 500, 556, 556, 577, 606], "ζ = 1/2": [173, 173, 173, 262, 262, 262, 272, 272, 284, 284, 348, 348, 348, 349, 349, 349, 476, 476, 476, 546, 560, 560, 560, 586]}}, "density_of_states": {"bin_width_cm-1": 40, "percent_of_modes": [0, 0, 1, 4, 7, 5, 8, 8, 10, 17, 15, 7, 3, 7, 4, 3, 1]}, "mean_frequency_cm-1": 366, "mean_frequency_by_element_cm-1": {"Mg": 341, "Zn": 189, "O": 429}, "debye_temperature_of_the_mean_frequency_K": 702, "widest_gap_cm-1": 0, "zero_point_energy_meV_per_atom": 68.1, "vibrational_free_energy_meV_per_atom": {"50 K": 68, "100 K": 67, "200 K": 62, "298 K": 49, "600 K": -26, "1000 K": -181}, "vibrational_entropy_J_per_K_mol_atoms": {"50 K": 0.3, "100 K": 2.2, "200 K": 9.0, "298 K": 15.8, "600 K": 30.9, "1000 K": 43.1}, "isochoric_heat_capacity_J_per_K_mol_atoms": {"50 K": 1.0, "100 K": 5.4, "200 K": 14.6, "298 K": 19.1, "600 K": 23.3, "1000 K": 24.3}, "isochoric_specific_heat_at_298_K_J_per_g_K": 0.756, "mean_on_site_force_constant_N_per_m": {"Mg": 181, "Zn": 160, "O": 184}, "rms_displacement_along_one_axis_at_298_K_Å": {"Mg": 0.065, "Zn": 0.066, "O": 0.065}, "rms_displacement_along_one_axis_at_0_K_Å": {"Mg": 0.048, "Zn": 0.039, "O": 0.052}}, "structure": {"cell": {"a": 4.223}, "sites": [["Mg", "3c", 0, 0.5, 0.5], ["Zn", "1a", 0, 0, 0], ["O", "1b", 0.5, 0.5, 0.5], ["O", "3d", 0.5, 0, 0]], "relaxed_in": "r²SCAN", "starting_structure": "a calculated one from the Materials Project"}, "ground_state": {"method": "r²SCAN", "program": "dft", "energy_above_hull_meV_per_atom": 22, "magnetic_order": "none"}, "notes_on_the_results": {"notes": ["The zone's boundary is listed only where a wave doubles the cell. The softest mode there has 86% of its kinetic energy on Zn, and moves the atoms mostly across the wavevector. Zn moves furthest.", "The spectrum has no gap wider than 6 cm⁻¹."]}, "run_times": {"this_property": ["r²SCAN single point, 11 runs: from 5 s (8 atoms, 256 k-points) to 24 s (16 atoms, 128 k-points) on 4 vCPUs (AMD EPYC), summing to 3.2 min.", "r²SCAN single point, 20 runs (32 atoms, 64 k-points): 10 to 17 s each on 16 vCPUs (AMD EPYC), summing to 4.6 min.", "r²SCAN DFPT permittivity and Born charges with their ground state (8 atoms, 128 k-points, further k-points of its own for the field's response): 9 s on 4 vCPUs (AMD EPYC).", "phonopy, phonon spectrum and thermal properties from given force constants (8 atoms): 2 s on 4 vCPUs (AMD EPYC).", "phonopy, phonon density of states from given force constants (8 atoms): 3 s on 4 vCPUs (AMD EPYC).", "phonopy, phonon dispersion from given force constants (8 atoms): 2 s on 4 vCPUs (AMD EPYC).", "Together these used 88 vCPU-minutes."]}}